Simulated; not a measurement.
{"formula": "BaZn(CO3)2", "space_group": "R-3", "property": "refractive index and optical absorption", "method": {"name": "r²SCAN by independent particles, moved to HSE06's gap, without excitons, local fields, phonons or spin–orbit coupling", "program": "dft", "known_error": "In our tests on 54 crystals with direct gaps over 1.2 eV, it missed the refractive index measured below the gap by 3% on average, while Abbe numbers were about a quarter too high, and absorption near the edge was often only half the measured."}, "notes": ["Local fields, which are strong in a molecule or a molecular ion, would lower the index most along its bonds, and can halve the birefringence, though they hardly changed a carbonate's.", "Coordinates of k are in the reciprocal axes of the conventional cell.", "The remaining notes are on the crystal's structure and ground state.", "The gap in r²SCAN is typically 20 to 30% too narrow, by our tests."], "values": {"refractive_index_at_long_wavelengths": 1.69, "electronic_permittivity": 2.86, "refractive_index_at_589_nm": 1.71, "refractive_index_at_589_nm_by_polarisation": {"across c": 1.76, "along c": 1.59}, "birefringence_at_long_wavelengths": 0.168, "birefringence_at_589_nm": 0.178, "abbe_number": 61, "onset_of_direct_absorption_at_1_per_μm_eV": 6.37, "onset_above_band_gap_eV": 0.5, "onset_of_direct_absorption_at_10_per_μm_eV": 7.25, "direct_absorption_at_589_nm_per_μm": 0, "efficiency_of_an_ideal_solar_cell_0.5_μm_thick_by_direct_absorption_percent": 0.0}, "structure": {"cell": {"a": 5.015, "c": 17.078}, "sites": [["Ba", "3a", 0, 0, 0], ["Zn", "3b", 0, 0, 0.5], ["C", "6c", 0, 0, 0.2378], ["O", "18f", 0.0442, 0.4673, 0.9069]], "relaxed_in": "r²SCAN", "starting_structure": "a calculated one, made by putting other elements into a structure from the Materials Project or the Crystallography Open Database and relaxing it with the learned potential PET-OMat"}, "ground_state": {"method": "r²SCAN", "program": "dft", "energy_above_hull_meV_per_atom": 25, "magnetic_order": "none"}, "notes_on_the_results": {"notes": ["Every transition is moved up by 1.31 eV, which makes the least direct gap 5.86 eV, as in HSE06. That is also its band gap.", "The transition across r²SCAN's least direct gap, at the zone-boundary point k = (0, 0, 1.5), is forbidden or nearly so: its Kane energy 2|p|²/m is under 0.01 eV. The first transition at that point whose mean Kane energy is 1 eV or more lies 1.34 eV higher.", "Direct absorption that is under 1 per μm, but can still matter in a thick piece, begins at the least direct gap of 5.86 eV.", "Some polarisation reaches 1 per μm at 6.23 eV, and at 6.38 eV all of them do, a spread of 0.15 eV. By axis, it is first reached at 6.38 eV across c and 6.23 eV along c. In between, the strongest absorption falls back to 1.1 per μm, at 6.37 eV.", "Up to 13 eV, the mean ε₂, smoothed, has peaks of 3.3 at 9.2 eV and 2.9 at 10.5 eV.", "The onsets share the error of HSE06's gap. In our tests on crystals other than halides to which it gave 4 to 6 eV, HSE06 missed 14 measured band gaps by 0.4 eV on average, nearly always too narrow, and 28 edges of absorption by as much, either way."]}, "run_times": {"this_property": ["HSE06 single point with band energies (10 atoms, 50 k-points, bands at 4 k-points): 10 s on 16 vCPUs (AMD EPYC).", "r²SCAN single point with independent-particle optics, 2 runs (10 atoms, 196 k-points): 9 s (1 k-point for the optics, 24 empty bands) and 3.1 min (34 empty bands) on 4 vCPUs (AMD EPYC).", "Together these used 16 vCPU-minutes."]}}